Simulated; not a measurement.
{"formula": "Ti4WC4N", "space_group": "R-3m", "property": "orbital make-up of the electronic states", "method": {"name": "r²SCAN, with Löwdin's projections of the states", "program": "our DFT code", "known_error": "In our tests on 61 crystals, our DFT code and VASP agreed within 0.05 eV on a centre and 1 point on a share nine times in ten, but another choice of orbitals often changes a share by 10 to 60% of itself, and typically moves a centre by 0.1 eV, or by 0.3 for an early metal's d and 0.7 for a metal's p."}, "notes": ["Our DFT code projects the states on free atoms' orbitals, made orthogonal by Löwdin's method, and our own script averages over energy, so counts and shares are approximate.", "A shell's centre is the mean energy of the middle 80% of its filled states, over all its element's atoms, and its marks are the means around their 10% and 90% points. Its count includes its share of the bonds, so a formally empty shell has one too.", "What a shell has below the lowest energy that is counted, as in the 2s bands of N, O and F, is left out, so its count can be short.", "Energies are from the Fermi level, and states are counted down to −12 eV. A shell may have gaps between its marks, so its centre is a mean and needn't be a level. Weight in a distant band can pull a mark far out, and the centre too.", "Densities of states are of both spins, and are converged to about 5%, except beside narrow peaks and in dips. Those at the Fermi level are averaged over about 0.1 eV, so beside a steep edge they take in its tail.", "The rest of the states lies in shells that aren't named, such as most elements' outer s, or in no orbital, as between the atoms. Most metals' empty p shells aren't projected on, so their neighbours' counts and shares take in part of that weight.", "These states are calculated without spin–orbit coupling, which would split W 5d."], "structure": {"cell": {"a": 3.046, "c": 37.425}, "sites": [["Ti", "6c", 0, 0, 0.2], ["Ti", "6c", 0, 0, 0.4007], ["W", "3a", 0, 0, 0], ["C", "6c", 0, 0, 0.1009], ["C", "6c", 0, 0, 0.2997], ["N", "3b", 0, 0, 0.5]], "relaxed_in": "r²SCAN", "starting_structure": "a calculated one, made by putting other elements into a structure from the Materials Project or the Crystallography Open Database and relaxing it with the learned potential PET-OMat"}, "values": {"filled_shells": {"Ti 3d": {"electrons_per_atom": 2.6, "centre_eV": -3.84, "lower_mark_eV": -7.7, "upper_mark_eV": -1.1}, "W 5d": {"electrons_per_atom": 4.1, "centre_eV": -4.65, "lower_mark_eV": -7.1, "upper_mark_eV": -0.9}, "C 2p": {"electrons_per_atom": 3.3, "centre_eV": -4.17, "lower_mark_eV": -6.4, "upper_mark_eV": -1.9}, "N 2p": {"electrons_per_atom": 4.2, "centre_eV": -5.07, "lower_mark_eV": -6.5, "upper_mark_eV": -2.9}}, "states_at_the_fermi_level_per_eV_per_atom": 0.33, "mean_states_per_eV_per_atom_in_ranges_from_the_fermi_level": {"−1.5 to 0 eV": 0.2, "−0.3 to 0 eV": 0.3, "0 to 0.3 eV": 0.33, "0 to 1.5 eV": 0.46}, "shares_at_the_fermi_level_percent": {"Ti 3d": 58, "C 2p": 19, "W 5d": 17, "N 2p": 3, "the rest": 3}, "states_at_the_fermi_level_per_eV_per_atom_of_its_element": {"Ti 3d": 0.48, "W 5d": 0.56, "C 2p": 0.15, "N 2p": 0.097}}, "ground_state": {"method": "r²SCAN", "program": "our DFT code", "energy_above_hull_meV_per_atom": 51, "magnetic_order": "none"}, "notes_on_the_results": {"notes": ["Within 1.5 eV of the Fermi level the density of states, per eV and atom and averaged over about 0.1 eV, is highest (0.73) at the upper end of that range. Within 1.5 eV of the Fermi level it is lowest (0.14) at the lower end of that range."]}, "run_times": {"this_property": ["Our DFT code, r²SCAN single point with density of states (10 atoms, 13×13×13 k-mesh, 25×25×25 k-mesh for the density of states): 45 s on 16 vCPUs (AMD EPYC)."]}}